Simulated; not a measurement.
{"material": "amorphous Al₀.₅Sc₀.₅O₀.₉₁N₀.₃₉ on 4H-SiC", "family": "amorphous insulators on GaN and silicon carbide", "design": {"channel": "4H-SiC", "host": "Al", "guest": "Sc", "share": 0.5, "nitrogen": 0.3}, "what": "one periodic stack of amorphous Al₀.₅Sc₀.₅O₀.₉₁N₀.₃₉ and 4H-SiC(0001), with two interfaces", "formula": "Al24Sc24C120H24N22O51Si120", "method": "Quenched from the melt with the learned potential PET-MAD, and partly relaxed in r²SCAN with the channel's inner planes held. The barriers use this stack's line-up, HSE06 edges for the channel, and dielectric-dependent PBE0 edges for the vibrating glass. The channel is two mirrored halves, whose backs are capped with hydrogen and face each other across a gap.", "check_against_measurements": {"summary": "Barriers for holes were compared with 18 photoemission values from three groups, mostly of simple oxides on GaN. A change of insulator within one group's values was 0.63 eV off, against 1.03 eV for predicting no change, but among the metal oxides alone it was hardly better than predicting no change. Barriers for electrons failed the same check (1.6 eV off, no better than no change), and oxynitrides, the interface's own dipole and the other properties are unchecked.", "properties": {"barrier for holes": {"bar": "missed, with an error in a change of 0.63 eV, where 0.5 was allowed and predicting no change gives 1.03", "least_change_taken_as_resolved": "0.65 eV"}}, "failed": {"barrier for electrons": "an error in a change of 1.63 eV, against a bar of 0.50 and 1.60 for predicting no change"}}, "known_limit": "Against 12 measured cases on GaN and SiC, ten of this method's conduction edges were within about 0.8 eV, as often high as low. MgO's was about 3 eV too low, and that of an oxide of Al and Ti 1.5 eV too high. So a change in the barrier for electrons between insulators was no better than predicting none.", "caveats": ["By our own rule, a cell is partly crystallised if its cations' strongest Bragg peak is over half a perfect crystal's. Glassy ones have 0.15 to 0.4 of it, and some lie between.", "The hybrid's gaps of these glasses can miss those of real films by about 2 eV either way. Silica's is 9.9 eV against a measured 8.9 (Afanas'ev and Stesmans, 2000), and MgO's barriers on GaN are 2.3 eV for holes and 0.1 for electrons, against a measured 1.2 and 2.8 (Supardan and colleagues, 2019)."], "against_photoemission": "This very pair wasn't compared. In the check's Al₂O₃ on 4H-SiC, the insulator's conduction edge over the channel's valence edge is 0.82 eV below one group's measured value, and the barrier for holes is 0.71 eV above one group's measured value. In the check's Al₂Hf₂O₇ on 4H-SiC, the insulator's conduction edge over the channel's valence edge is 0.24 eV below one group's measured value, and the barrier for holes is 1.01 eV above one group's measured value. Nitrogen moves the valence edge, and this design may miss by another amount.", "quench_ps": 13.8, "partly_crystallised": false, "strongest_bragg_peak_of_the_cations": 0.352, "barriers_ev": {"electrons": 0.354, "holes": 1.401}, "r2scan_gap_at_one_k_point_ev": 2.273, "largest_force_left_ev_angstrom": 0.085, "structure_from_learned_potential": {"lattice_angstrom": [[9.228, 5.328, 0.0], [-9.228, 5.328, 0.0], [0.0, 0.0, 45.627]], "sites_fractional": [["Si", 0.0026, 0.5016, 0.6023], ["Si", 0.1692, 0.8328, 0.601], ["Si", 0.9964, 0.9994, 0.6009], ["Si", 0.1695, 0.3316, 0.5996], ["Si", 0.3329, 0.6674, 0.601], ["Si", 0.3317, 0.1603, 0.6022], ["Si", 0.4977, 0.4974, 0.5994], ["Si", 0.6645, 0.8313, 0.5985], ["Si", 0.5034, 0.0011, 0.6004], ["Si", 0.6698, 0.336, 0.6015], ["Si", 0.8338, 0.6651, 0.601], ["Si", 0.8339, 0.165, 0.601], ["C", 0.1666, 0.6667, 0.5869], ["C", 0.3349, 0.998, 0.5871], ["C", 0.1658, 0.1633, 0.5869], ["C", 0.3333, 0.4996, 0.5861], ["C", 0.5005, 0.8343, 0.5861], ["C", 0.4998, 0.3311, 0.5877], ["C", 0.6666, 0.6642, 0.5869], ["C", 0.8315, 0.9992, 0.5865], ["C", 0.6696, 0.1688, 0.5873], ["C", 0.8351, 0.5006, 0.5872], ["C", 0.0007, 0.8334, 0.5878], ["C", 0.0009, 0.3321, 0.5879], ["Si", 0.1665, 0.6667, 0.5457], ["Si", 0.3334, 0.9995, 0.5456], ["Si", 0.1666, 0.1658, 0.5456], ["Si", 0.3331, 0.4998, 0.5451], ["Si", 0.4997, 0.8337, 0.5452], ["Si", 0.4998, 0.3327, 0.5458], ["Si", 0.6665, 0.6658, 0.5452], ["Si", 0.8331, 0.0004, 0.5452], ["Si", 0.6673, 0.1673, 0.5456], ["Si", 0.8337, 0.5002, 0.5458], ["Si", 0.0004, 0.8333, 0.5458], ["Si", 0.0, 0.3332, 0.5458], ["C", 0.1667, 0.5, 0.5317], ["C", 0.3333, 0.8333, 0.5317], ["C", 0.1667, 1.0, 0.5317], ["C", 0.3333, 0.3333, 0.5317], ["C", 0.5, 0.6667, 0.5317], ["C", 0.5, 0.1667, 0.5317], ["C", 0.6667, 0.5, 0.5317], ["C", 0.8333, 0.8333, 0.5317], ["C", 0.6667, 1.0, 0.5317], ["C", 0.8333, 0.3333, 0.5317], ["C", 0.0, 0.6667, 0.5317], ["C", 0.0, 0.1667, 0.5317], ["Si", 0.1667, 0.5, 0.4902], ["Si", 0.3333, 0.8333, 0.4902], ["Si", 0.1667, 1.0, 0.4902], ["Si", 0.3333, 0.3333, 0.4902], ["Si", 0.5, 0.6667, 0.4902], ["Si", 0.5, 0.1667, 0.4902], ["Si", 0.6667, 0.5, 0.4902], ["Si", 0.8333, 0.8333, 0.4902], ["Si", 0.6667, 1.0, 0.4902], ["Si", 0.8333, 0.3333, 0.4902], ["Si", 0.0, 0.6667, 0.4902], ["Si", 0.0, 0.1667, 0.4902], ["C", 0.1667, 0.6667, 0.4764], ["C", 0.3333, 0.0, 0.4764], ["C", 0.1667, 0.1667, 0.4764], ["C", 0.3333, 0.5, 0.4764], ["C", 0.5, 0.8333, 0.4764], ["C", 0.5, 0.3333, 0.4764], ["C", 0.6667, 0.6667, 0.4764], ["C", 0.8333, 0.0, 0.4764], ["C", 0.6667, 0.1667, 0.4764], ["C", 0.8333, 0.5, 0.4764], ["C", 0.0, 0.8333, 0.4764], ["C", 0.0, 0.3333, 0.4764], ["Si", 0.1667, 0.6667, 0.435], ["Si", 0.3333, 0.0, 0.435], ["Si", 0.1667, 0.1667, 0.435], ["Si", 0.3333, 0.5, 0.435], ["Si", 0.5, 0.8333, 0.435], ["Si", 0.5, 0.3333, 0.435], ["Si", 0.6667, 0.6667, 0.435], ["Si", 0.8333, 0.0, 0.435], ["Si", 0.6667, 0.1667, 0.435], ["Si", 0.8333, 0.5, 0.435], ["Si", 0.0, 0.8333, 0.435], ["Si", 0.0, 0.3333, 0.435], ["C", 1.0, 0.5, 0.4214], ["C", 0.1667, 0.8333, 0.4214], ["C", 0.0, 0.0, 0.4214], ["C", 0.1667, 0.3333, 0.4214], ["C", 0.3333, 0.6667, 0.4214], ["C", 0.3333, 0.1667, 0.4214], ["C", 0.5, 0.5, 0.4214], ["C", 0.6667, 0.8333, 0.4214], ["C", 0.5, 1.0, 0.4214], ["C", 0.6667, 0.3333, 0.4214], ["C", 0.8333, 0.6667, 0.4214], ["C", 0.8333, 0.1667, 0.4214], ["Si", 1.0, 0.5, 0.3799], ["Si", 0.1667, 0.8333, 0.3799], ["Si", 0.0, 0.0, 0.3799], ["Si", 0.1667, 0.3333, 0.3799], ["Si", 0.3333, 0.6667, 0.3799], ["Si", 0.3333, 0.1667, 0.3799], ["Si", 0.5, 0.5, 0.3799], ["Si", 0.6667, 0.8333, 0.3799], ["Si", 0.5, 1.0, 0.3799], ["Si", 0.6667, 0.3333, 0.3799], ["Si", 0.8333, 0.6667, 0.3799], ["Si", 0.8333, 0.1667, 0.3799], ["C", 0.1667, 0.6667, 0.3661], ["C", 0.3333, 0.0, 0.3661], ["C", 0.1667, 0.1667, 0.3661], ["C", 0.3333, 0.5, 0.3661], ["C", 0.5, 0.8333, 0.3661], ["C", 0.5, 0.3333, 0.3661], ["C", 0.6667, 0.6667, 0.3661], ["C", 0.8333, 0.0, 0.3661], ["C", 0.6667, 0.1667, 0.3661], ["C", 0.8333, 0.5, 0.3661], ["C", 0.0, 0.8333, 0.3661], ["C", 0.0, 0.3333, 0.3661], ["H", 0.1667, 0.6667, 0.3426], ["H", 0.3333, 0.0, 0.3426], ["H", 0.1667, 0.1667, 0.3426], ["H", 0.3333, 0.5, 0.3426], ["H", 0.5, 0.8333, 0.3426], ["H", 0.5, 0.3333, 0.3426], ["H", 0.6667, 0.6667, 0.3426], ["H", 0.8333, 0.0, 0.3426], ["H", 0.6667, 0.1667, 0.3426], ["H", 0.8333, 0.5, 0.3426], ["H", 0.0, 0.8333, 0.3426], ["H", 0.0, 0.3333, 0.3426], ["Si", 1.0, 0.5045, 0.0021], ["Si", 0.1674, 0.8376, 0.9998], ["Si", 0.999, 0.0046, 0.0005], ["Si", 0.1701, 0.346, 0.997], ["Si", 0.3386, 0.6779, 0.9994], ["Si", 0.3363, 0.1753, 0.9992], ["Si", 0.4998, 0.5021, 0.9986], ["Si", 0.6657, 0.8399, 0.9986], ["Si", 0.5028, 0.0097, 0.0009], ["Si", 0.6691, 0.3386, 0.0003], ["Si", 0.835, 0.669, 0.0003], ["Si", 0.835, 0.1709, 0.9995], ["C", 0.1678, 0.6722, 0.0138], ["C", 0.3335, 0.0055, 0.0131], ["C", 0.1676, 0.1743, 0.0119], ["C", 0.3352, 0.5067, 0.013], ["C", 0.503, 0.8428, 0.0141], ["C", 0.5017, 0.3375, 0.0141], ["C", 0.6676, 0.671, 0.0123], ["C", 0.8337, 0.004, 0.0135], ["C", 0.6697, 0.1721, 0.014], ["C", 0.8334, 0.5039, 0.0145], ["C", 0.0011, 0.8377, 0.0138], ["C", 0.0022, 0.3374, 0.0134], ["Si", 0.1672, 0.6678, 0.0552], ["Si", 0.3333, 0.0009, 0.055], ["Si", 0.1671, 0.1688, 0.0544], ["Si", 0.3334, 0.5008, 0.0544], ["Si", 0.5008, 0.8349, 0.0551], ["Si", 0.5001, 0.334, 0.0551], ["Si", 0.6664, 0.6673, 0.0544], ["Si", 0.8331, 0.0005, 0.055], ["Si", 0.6672, 0.1673, 0.0553], ["Si", 0.8328, 0.5005, 0.0556], ["Si", 0.0001, 0.834, 0.0552], ["Si", 0.001, 0.3337, 0.0549], ["C", 0.1667, 0.5, 0.0689], ["C", 0.3333, 0.8333, 0.0689], ["C", 0.1667, 1.0, 0.0689], ["C", 0.3333, 0.3333, 0.0689], ["C", 0.5, 0.6667, 0.0689], ["C", 0.5, 0.1667, 0.0689], ["C", 0.6667, 0.5, 0.0689], ["C", 0.8333, 0.8333, 0.0689], ["C", 0.6667, 1.0, 0.0689], ["C", 0.8333, 0.3333, 0.0689], ["C", 0.0, 0.6667, 0.0689], ["C", 0.0, 0.1667, 0.0689], ["Si", 0.1667, 0.5, 0.1104], ["Si", 0.3333, 0.8333, 0.1104], ["Si", 0.1667, 1.0, 0.1104], ["Si", 0.3333, 0.3333, 0.1104], ["Si", 0.5, 0.6667, 0.1104], ["Si", 0.5, 0.1667, 0.1104], ["Si", 0.6667, 0.5, 0.1104], ["Si", 0.8333, 0.8333, 0.1104], ["Si", 0.6667, 1.0, 0.1104], ["Si", 0.8333, 0.3333, 0.1104], ["Si", 0.0, 0.6667, 0.1104], ["Si", 0.0, 0.1667, 0.1104], ["C", 0.1667, 0.6667, 0.1242], ["C", 0.3333, 0.0, 0.1242], ["C", 0.1667, 0.1667, 0.1242], ["C", 0.3333, 0.5, 0.1242], ["C", 0.5, 0.8333, 0.1242], ["C", 0.5, 0.3333, 0.1242], ["C", 0.6667, 0.6667, 0.1242], ["C", 0.8333, 0.0, 0.1242], ["C", 0.6667, 0.1667, 0.1242], ["C", 0.8333, 0.5, 0.1242], ["C", 0.0, 0.8333, 0.1242], ["C", 0.0, 0.3333, 0.1242], ["Si", 0.1667, 0.6667, 0.1656], ["Si", 0.3333, 0.0, 0.1656], ["Si", 0.1667, 0.1667, 0.1656], ["Si", 0.3333, 0.5, 0.1656], ["Si", 0.5, 0.8333, 0.1656], ["Si", 0.5, 0.3333, 0.1656], ["Si", 0.6667, 0.6667, 0.1656], ["Si", 0.8333, 0.0, 0.1656], ["Si", 0.6667, 0.1667, 0.1656], ["Si", 0.8333, 0.5, 0.1656], ["Si", 0.0, 0.8333, 0.1656], ["Si", 0.0, 0.3333, 0.1656], ["C", 1.0, 0.5, 0.1792], ["C", 0.1667, 0.8333, 0.1792], ["C", 0.0, 0.0, 0.1792], ["C", 0.1667, 0.3333, 0.1792], ["C", 0.3333, 0.6667, 0.1792], ["C", 0.3333, 0.1667, 0.1792], ["C", 0.5, 0.5, 0.1792], ["C", 0.6667, 0.8333, 0.1792], ["C", 0.5, 1.0, 0.1792], ["C", 0.6667, 0.3333, 0.1792], ["C", 0.8333, 0.6667, 0.1792], ["C", 0.8333, 0.1667, 0.1792], ["Si", 1.0, 0.5, 0.2207], ["Si", 0.1667, 0.8333, 0.2207], ["Si", 0.0, 0.0, 0.2207], ["Si", 0.1667, 0.3333, 0.2207], ["Si", 0.3333, 0.6667, 0.2207], ["Si", 0.3333, 0.1667, 0.2207], ["Si", 0.5, 0.5, 0.2207], ["Si", 0.6667, 0.8333, 0.2207], ["Si", 0.5, 1.0, 0.2207], ["Si", 0.6667, 0.3333, 0.2207], ["Si", 0.8333, 0.6667, 0.2207], ["Si", 0.8333, 0.1667, 0.2207], ["C", 0.1667, 0.6667, 0.2346], ["C", 0.3333, 0.0, 0.2346], ["C", 0.1667, 0.1667, 0.2346], ["C", 0.3333, 0.5, 0.2346], ["C", 0.5, 0.8333, 0.2346], ["C", 0.5, 0.3333, 0.2346], ["C", 0.6667, 0.6667, 0.2346], ["C", 0.8333, 0.0, 0.2346], ["C", 0.6667, 0.1667, 0.2346], ["C", 0.8333, 0.5, 0.2346], ["C", 0.0, 0.8333, 0.2346], ["C", 0.0, 0.3333, 0.2346], ["H", 0.1667, 0.6667, 0.258], ["H", 0.3333, 0.0, 0.258], ["H", 0.1667, 0.1667, 0.258], ["H", 0.3333, 0.5, 0.258], ["H", 0.5, 0.8333, 0.258], ["H", 0.5, 0.3333, 0.258], ["H", 0.6667, 0.6667, 0.258], ["H", 0.8333, 0.0, 0.258], ["H", 0.6667, 0.1667, 0.258], ["H", 0.8333, 0.5, 0.258], ["H", 0.0, 0.8333, 0.258], ["H", 0.0, 0.3333, 0.258], ["O", 0.5163, 0.2268, 0.9095], ["O", 0.8551, 0.3359, 0.6861], ["O", 0.2077, 0.7219, 0.7537], ["Sc", 0.4389, 0.7179, 0.7217], ["Al", 0.9207, 0.8619, 0.8838], ["Sc", 0.0598, 0.7875, 0.7669], ["N", 0.3475, 0.7692, 0.8112], ["N", 0.2914, 0.9775, 0.7836], ["Al", 0.2296, 0.3867, 0.7083], ["N", 0.007, 0.502, 0.6394], ["N", 0.9646, 0.8367, 0.847], ["O", 0.1457, 0.5775, 0.9193], ["Al", 0.4885, 0.3035, 0.7073], ["Al", 0.9, 0.9174, 0.8189], ["N", 0.2971, 0.4988, 0.7409], ["N", 0.352, 0.7072, 0.9631], ["O", 0.0524, 0.2242, 0.7019], ["Sc", 0.1429, 0.5168, 0.7644], ["Sc", 0.5437, 0.7729, 0.8245], ["N", 0.3437, 0.1811, 0.9608], ["O", 0.5394, 0.6108, 0.8491], ["Sc", 0.3658, 0.19, 0.8758], ["O", 0.0161, 0.8404, 0.914], ["N", 0.6639, 0.8527, 0.961], ["Al", 0.1411, 0.2682, 0.8201], ["O", 0.0042, 0.6853, 0.6848], ["O", 0.9899, 0.5035, 0.9661], ["Al", 0.3651, 0.8592, 0.7732], ["Al", 0.5283, 0.9901, 0.8778], ["Al", 0.7083, 0.6813, 0.7763], ["O", 0.4821, 0.4963, 0.6367], ["O", 0.9693, 0.9878, 0.6365], ["N", 0.8889, 0.8926, 0.6929], ["Sc", 0.809, 0.8157, 0.9429], ["N", 0.1783, 0.3681, 0.9578], ["O", 0.8428, 0.181, 0.9637], ["Al", 0.4947, 0.6658, 0.6517], ["Sc", 0.1942, 0.6711, 0.6672], ["Al", 0.3392, 0.3511, 0.9417], ["N", 0.6207, 0.7193, 0.7448], ["O", 0.0228, 0.3207, 0.8909], ["O", 0.6685, 0.4672, 0.7072], ["Al", 0.1097, 0.2177, 0.8871], ["Sc", 0.9722, 0.341, 0.9401], ["Al", 0.0456, 0.5007, 0.8875], ["N", 0.5233, 0.914, 0.7491], ["N", 0.6044, 0.5019, 0.7933], ["N", 0.3294, 0.1579, 0.6393], ["O", 0.9537, 0.1124, 0.8248], ["Sc", 0.726, 0.688, 0.7121], ["N", 0.2122, 0.2308, 0.7864], ["O", 0.5606, 0.698, 0.6874], ["O", 0.1308, 0.048, 0.7395], ["Sc", 0.867, 0.2454, 0.7274], ["Sc", 0.9928, 0.8349, 0.6608], ["O", 0.6928, 0.1723, 0.8751], ["O", 0.6775, 0.2176, 0.741], ["Al", 0.6087, 0.4993, 0.8338], ["O", 0.8337, 0.1561, 0.6382], ["O", 0.0546, 0.6844, 0.8058], ["O", 0.3803, 0.0103, 0.8627], ["O", 0.6546, 0.8162, 0.6349], ["Sc", 0.01, 0.6589, 0.9374], ["Sc", 0.2559, 0.8993, 0.8257], ["O", 0.7443, 0.7579, 0.9004], ["Al", 0.037, 0.0841, 0.7711], ["Sc", 0.0221, 0.3434, 0.6611], ["Sc", 0.671, 0.183, 0.6645], ["Al", 0.3352, 0.32, 0.6515], ["O", 0.6838, 0.3451, 0.6376], ["O", 0.7776, 0.5236, 0.8486], ["O", 0.9469, 0.4209, 0.7509], ["O", 0.8411, 0.6594, 0.7544], ["O", 0.1808, 0.3254, 0.6362], ["O", 0.1501, 0.4417, 0.8105], ["Sc", 0.5448, 0.7026, 0.8893], ["Sc", 0.8487, 0.5077, 0.6666], ["O", 0.3547, 0.3425, 0.6899], ["Sc", 0.8167, 0.09, 0.8612], ["O", 0.848, 0.6705, 0.9637], ["O", 0.1732, 0.8383, 0.6379], ["O", 0.666, 0.3291, 0.9646], ["Al", 0.278, 0.558, 0.939], ["N", 0.4977, 0.1466, 0.6927], ["N", 0.3428, 0.6732, 0.6374], ["O", 0.0026, 0.9221, 0.7884], ["O", 0.9485, 0.0437, 0.8874], ["O", 0.9924, 0.9933, 0.9636], ["O", 0.4879, 0.4828, 0.9633], ["O", 0.8822, 0.4683, 0.9067], ["O", 0.5231, 0.3386, 0.8555], ["Al", 0.5146, 0.1923, 0.9475], ["O", 0.1569, 0.8406, 0.9631], ["O", 0.8359, 0.6649, 0.6375], ["N", 0.6239, 0.9048, 0.859], ["O", 0.4946, 0.8753, 0.9092], ["O", 0.2336, 0.2032, 0.9111], ["Al", 0.9557, 0.6601, 0.841], ["O", 0.5065, 0.0249, 0.963], ["Sc", 0.6944, 0.4088, 0.7535], ["Al", 0.5587, 0.0545, 0.7203], ["Al", 0.9876, 0.0452, 0.7175], ["Sc", 0.6966, 0.3595, 0.8823], ["O", 0.517, 0.0185, 0.6366], ["Al", 0.5077, 0.866, 0.9477], ["Sc", 0.784, 0.9618, 0.6656], ["O", 0.19, 0.4956, 0.6856], ["O", 0.3843, 0.5197, 0.9139], ["Sc", 0.3571, 0.9983, 0.6638], ["O", 0.2117, 0.2504, 0.8547], ["O", 0.3546, 0.8324, 0.6914], ["O", 0.6969, 0.0476, 0.6949], ["Al", 0.2961, 0.1307, 0.7644], ["Al", 0.1731, 0.6087, 0.8239], ["N", 0.723, 0.8397, 0.7982], ["Sc", 0.1579, 0.0121, 0.9408], ["Al", 0.6958, 0.9109, 0.7603], ["N", 0.8823, 0.0658, 0.7492], ["N", 0.0913, 0.6189, 0.8574], ["Sc", 0.4029, 0.4244, 0.7698], ["N", 0.4526, 0.2898, 0.7469]]}, "structure_after_r2scan": {"lattice_angstrom": [[9.228, 5.328, 0.0], [-9.228, 5.328, 0.0], [0.0, 0.0, 45.627]], "sites_fractional": [["Si", 0.0033, 0.4995, 0.6025], ["Si", 0.1684, 0.8301, 0.6008], ["Si", 0.9971, 0.9968, 0.6009], ["Si", 0.1695, 0.3294, 0.5996], ["Si", 0.3328, 0.6658, 0.6014], ["Si", 0.3317, 0.1596, 0.6014], ["Si", 0.4973, 0.4952, 0.5993], ["Si", 0.664, 0.8286, 0.5989], ["Si", 0.5037, 0.9993, 0.5998], ["Si", 0.6696, 0.3333, 0.6014], ["Si", 0.8326, 0.6615, 0.601], ["Si", 0.834, 0.1628, 0.6006], ["C", 0.1666, 0.6648, 0.5871], ["C", 0.3343, 0.996, 0.587], ["C", 0.1653, 0.1615, 0.5867], ["C", 0.333, 0.498, 0.5862], ["C", 0.5005, 0.832, 0.5862], ["C", 0.5005, 0.33, 0.5875], ["C", 0.6662, 0.6623, 0.5871], ["C", 0.8314, 0.9964, 0.5867], ["C", 0.6697, 0.167, 0.5871], ["C", 0.8352, 0.4982, 0.5873], ["C", 0.0001, 0.8307, 0.5879], ["C", 0.0013, 0.3305, 0.5879], ["Si", 0.1666, 0.6663, 0.5458], ["Si", 0.3332, 0.999, 0.5455], ["Si", 0.1663, 0.1654, 0.5455], ["Si", 0.333, 0.4997, 0.5452], ["Si", 0.4997, 0.8331, 0.5452], ["Si", 0.5001, 0.3327, 0.5457], ["Si", 0.6665, 0.6654, 0.5453], ["Si", 0.8329, 0.9997, 0.5453], ["Si", 0.6675, 0.167, 0.5455], ["Si", 0.8339, 0.4998, 0.5458], ["Si", 0.0002, 0.8327, 0.5458], ["Si", 0.0001, 0.333, 0.5458], ["C", 0.1667, 0.5, 0.5317], ["C", 0.3333, 0.8333, 0.5317], ["C", 0.1667, 1.0, 0.5317], ["C", 0.3333, 0.3333, 0.5317], ["C", 0.5, 0.6667, 0.5317], ["C", 0.5, 0.1667, 0.5317], ["C", 0.6667, 0.5, 0.5317], ["C", 0.8333, 0.8333, 0.5317], ["C", 0.6667, 1.0, 0.5317], ["C", 0.8333, 0.3333, 0.5317], ["C", 0.0, 0.6667, 0.5317], ["C", 0.0, 0.1667, 0.5317], ["Si", 0.1667, 0.5, 0.4902], ["Si", 0.3333, 0.8333, 0.4902], ["Si", 0.1667, 1.0, 0.4902], ["Si", 0.3333, 0.3333, 0.4902], ["Si", 0.5, 0.6667, 0.4902], ["Si", 0.5, 0.1667, 0.4902], ["Si", 0.6667, 0.5, 0.4902], ["Si", 0.8333, 0.8333, 0.4902], ["Si", 0.6667, 1.0, 0.4902], ["Si", 0.8333, 0.3333, 0.4902], ["Si", 0.0, 0.6667, 0.4902], ["Si", 0.0, 0.1667, 0.4902], ["C", 0.1667, 0.6667, 0.4764], ["C", 0.3333, 0.0, 0.4764], ["C", 0.1667, 0.1667, 0.4764], ["C", 0.3333, 0.5, 0.4764], ["C", 0.5, 0.8333, 0.4764], ["C", 0.5, 0.3333, 0.4764], ["C", 0.6667, 0.6667, 0.4764], ["C", 0.8333, 0.0, 0.4764], ["C", 0.6667, 0.1667, 0.4764], ["C", 0.8333, 0.5, 0.4764], ["C", 0.0, 0.8333, 0.4764], ["C", 0.0, 0.3333, 0.4764], ["Si", 0.1667, 0.6667, 0.435], ["Si", 0.3333, 0.0, 0.435], ["Si", 0.1667, 0.1667, 0.435], ["Si", 0.3333, 0.5, 0.435], ["Si", 0.5, 0.8333, 0.435], ["Si", 0.5, 0.3333, 0.435], ["Si", 0.6667, 0.6667, 0.435], ["Si", 0.8333, 0.0, 0.435], ["Si", 0.6667, 0.1667, 0.435], ["Si", 0.8333, 0.5, 0.435], ["Si", 0.0, 0.8333, 0.435], ["Si", 0.0, 0.3333, 0.435], ["C", 1.0, 0.5, 0.4214], ["C", 0.1667, 0.8333, 0.4214], ["C", 0.0, 0.0, 0.4214], ["C", 0.1667, 0.3333, 0.4214], ["C", 0.3333, 0.6667, 0.4214], ["C", 0.3333, 0.1667, 0.4214], ["C", 0.5, 0.5, 0.4214], ["C", 0.6667, 0.8333, 0.4214], ["C", 0.5, 1.0, 0.4214], ["C", 0.6667, 0.3333, 0.4214], ["C", 0.8333, 0.6667, 0.4214], ["C", 0.8333, 0.1667, 0.4214], ["Si", 1.0, 0.5, 0.3799], ["Si", 0.1667, 0.8333, 0.3799], ["Si", 0.0, 0.0, 0.3799], ["Si", 0.1667, 0.3333, 0.3799], ["Si", 0.3333, 0.6667, 0.3799], ["Si", 0.3333, 0.1667, 0.3799], ["Si", 0.5, 0.5, 0.3799], ["Si", 0.6667, 0.8333, 0.3799], ["Si", 0.5, 1.0, 0.3799], ["Si", 0.6667, 0.3333, 0.3799], ["Si", 0.8333, 0.6667, 0.3799], ["Si", 0.8333, 0.1667, 0.3799], ["C", 0.1667, 0.6667, 0.3661], ["C", 0.3333, 0.0, 0.3661], ["C", 0.1667, 0.1667, 0.3661], ["C", 0.3333, 0.5, 0.3661], ["C", 0.5, 0.8333, 0.3661], ["C", 0.5, 0.3333, 0.3661], ["C", 0.6667, 0.6667, 0.3661], ["C", 0.8333, 0.0, 0.3661], ["C", 0.6667, 0.1667, 0.3661], ["C", 0.8333, 0.5, 0.3661], ["C", 0.0, 0.8333, 0.3661], ["C", 0.0, 0.3333, 0.3661], ["H", 0.1667, 0.6667, 0.3426], ["H", 0.3333, 0.0, 0.3426], ["H", 0.1667, 0.1667, 0.3426], ["H", 0.3333, 0.5, 0.3426], ["H", 0.5, 0.8333, 0.3426], ["H", 0.5, 0.3333, 0.3426], ["H", 0.6667, 0.6667, 0.3426], ["H", 0.8333, 0.0, 0.3426], ["H", 0.6667, 0.1667, 0.3426], ["H", 0.8333, 0.5, 0.3426], ["H", 0.0, 0.8333, 0.3426], ["H", 0.0, 0.3333, 0.3426], ["Si", 0.9975, 0.5013, 0.0022], ["Si", 0.1653, 0.834, 0.0001], ["Si", 0.9978, 0.002, 0.0007], ["Si", 0.1679, 0.343, 0.9974], ["Si", 0.3366, 0.6744, 0.9996], ["Si", 0.3346, 0.1723, 0.9994], ["Si", 0.4974, 0.4986, 0.9989], ["Si", 0.6643, 0.8368, 0.9988], ["Si", 0.5009, 0.006, 0.0012], ["Si", 0.6665, 0.3352, 0.0002], ["Si", 0.8332, 0.6665, 0.0003], ["Si", 0.8328, 0.168, 0.9999], ["C", 0.166, 0.6688, 0.0139], ["C", 0.3319, 0.0026, 0.0132], ["C", 0.166, 0.1718, 0.0121], ["C", 0.3338, 0.5043, 0.0133], ["C", 0.5013, 0.8398, 0.0142], ["C", 0.5003, 0.3352, 0.0142], ["C", 0.6658, 0.6681, 0.0123], ["C", 0.8325, 0.0016, 0.0136], ["C", 0.6677, 0.1694, 0.0141], ["C", 0.8313, 0.5013, 0.0144], ["C", 0.9995, 0.8353, 0.0139], ["C", 0.0001, 0.3351, 0.0136], ["Si", 0.1667, 0.6671, 0.0552], ["Si", 0.333, 0.0003, 0.055], ["Si", 0.1668, 0.1683, 0.0545], ["Si", 0.3331, 0.5004, 0.0546], ["Si", 0.5005, 0.8345, 0.0552], ["Si", 0.4999, 0.3336, 0.0551], ["Si", 0.6661, 0.6666, 0.0544], ["Si", 0.8329, 0.0001, 0.055], ["Si", 0.6669, 0.1669, 0.0553], ["Si", 0.8323, 0.5, 0.0555], ["Si", 0.9998, 0.8334, 0.0552], ["Si", 0.0006, 0.3334, 0.055], ["C", 0.1667, 0.5, 0.0689], ["C", 0.3333, 0.8333, 0.0689], ["C", 0.1667, 1.0, 0.0689], ["C", 0.3333, 0.3333, 0.0689], ["C", 0.5, 0.6667, 0.0689], ["C", 0.5, 0.1667, 0.0689], ["C", 0.6667, 0.5, 0.0689], ["C", 0.8333, 0.8333, 0.0689], ["C", 0.6667, 1.0, 0.0689], ["C", 0.8333, 0.3333, 0.0689], ["C", 0.0, 0.6667, 0.0689], ["C", 0.0, 0.1667, 0.0689], ["Si", 0.1667, 0.5, 0.1104], ["Si", 0.3333, 0.8333, 0.1104], ["Si", 0.1667, 1.0, 0.1104], ["Si", 0.3333, 0.3333, 0.1104], ["Si", 0.5, 0.6667, 0.1104], ["Si", 0.5, 0.1667, 0.1104], ["Si", 0.6667, 0.5, 0.1104], ["Si", 0.8333, 0.8333, 0.1104], ["Si", 0.6667, 1.0, 0.1104], ["Si", 0.8333, 0.3333, 0.1104], ["Si", 0.0, 0.6667, 0.1104], ["Si", 0.0, 0.1667, 0.1104], ["C", 0.1667, 0.6667, 0.1242], ["C", 0.3333, 0.0, 0.1242], ["C", 0.1667, 0.1667, 0.1242], ["C", 0.3333, 0.5, 0.1242], ["C", 0.5, 0.8333, 0.1242], ["C", 0.5, 0.3333, 0.1242], ["C", 0.6667, 0.6667, 0.1242], ["C", 0.8333, 0.0, 0.1242], ["C", 0.6667, 0.1667, 0.1242], ["C", 0.8333, 0.5, 0.1242], ["C", 0.0, 0.8333, 0.1242], ["C", 0.0, 0.3333, 0.1242], ["Si", 0.1667, 0.6667, 0.1656], ["Si", 0.3333, 0.0, 0.1656], ["Si", 0.1667, 0.1667, 0.1656], ["Si", 0.3333, 0.5, 0.1656], ["Si", 0.5, 0.8333, 0.1656], ["Si", 0.5, 0.3333, 0.1656], ["Si", 0.6667, 0.6667, 0.1656], ["Si", 0.8333, 0.0, 0.1656], ["Si", 0.6667, 0.1667, 0.1656], ["Si", 0.8333, 0.5, 0.1656], ["Si", 0.0, 0.8333, 0.1656], ["Si", 0.0, 0.3333, 0.1656], ["C", 1.0, 0.5, 0.1792], ["C", 0.1667, 0.8333, 0.1792], ["C", 0.0, 0.0, 0.1792], ["C", 0.1667, 0.3333, 0.1792], ["C", 0.3333, 0.6667, 0.1792], ["C", 0.3333, 0.1667, 0.1792], ["C", 0.5, 0.5, 0.1792], ["C", 0.6667, 0.8333, 0.1792], ["C", 0.5, 1.0, 0.1792], ["C", 0.6667, 0.3333, 0.1792], ["C", 0.8333, 0.6667, 0.1792], ["C", 0.8333, 0.1667, 0.1792], ["Si", 1.0, 0.5, 0.2207], ["Si", 0.1667, 0.8333, 0.2207], ["Si", 0.0, 0.0, 0.2207], ["Si", 0.1667, 0.3333, 0.2207], ["Si", 0.3333, 0.6667, 0.2207], ["Si", 0.3333, 0.1667, 0.2207], ["Si", 0.5, 0.5, 0.2207], ["Si", 0.6667, 0.8333, 0.2207], ["Si", 0.5, 1.0, 0.2207], ["Si", 0.6667, 0.3333, 0.2207], ["Si", 0.8333, 0.6667, 0.2207], ["Si", 0.8333, 0.1667, 0.2207], ["C", 0.1667, 0.6667, 0.2346], ["C", 0.3333, 0.0, 0.2346], ["C", 0.1667, 0.1667, 0.2346], ["C", 0.3333, 0.5, 0.2346], ["C", 0.5, 0.8333, 0.2346], ["C", 0.5, 0.3333, 0.2346], ["C", 0.6667, 0.6667, 0.2346], ["C", 0.8333, 0.0, 0.2346], ["C", 0.6667, 0.1667, 0.2346], ["C", 0.8333, 0.5, 0.2346], ["C", 0.0, 0.8333, 0.2346], ["C", 0.0, 0.3333, 0.2346], ["H", 0.1667, 0.6667, 0.258], ["H", 0.3333, 0.0, 0.258], ["H", 0.1667, 0.1667, 0.258], ["H", 0.3333, 0.5, 0.258], ["H", 0.5, 0.8333, 0.258], ["H", 0.5, 0.3333, 0.258], ["H", 0.6667, 0.6667, 0.258], ["H", 0.8333, 0.0, 0.258], ["H", 0.6667, 0.1667, 0.258], ["H", 0.8333, 0.5, 0.258], ["H", 0.0, 0.8333, 0.258], ["H", 0.0, 0.3333, 0.258], ["O", 0.5077, 0.2031, 0.9094], ["O", 0.8523, 0.3247, 0.6858], ["O", 0.1942, 0.6907, 0.7537], ["Sc", 0.4284, 0.6863, 0.7233], ["Al", 0.9161, 0.8474, 0.8833], ["Sc", 0.0458, 0.755, 0.7673], ["N", 0.3355, 0.7373, 0.8109], ["N", 0.2811, 0.9484, 0.7835], ["Al", 0.2185, 0.3663, 0.7082], ["N", 0.01, 0.4995, 0.6399], ["N", 0.9551, 0.813, 0.8464], ["O", 0.1417, 0.5734, 0.9195], ["Al", 0.4793, 0.2843, 0.7076], ["Al", 0.8937, 0.8926, 0.8176], ["N", 0.2798, 0.4685, 0.742], ["N", 0.3504, 0.7011, 0.9632], ["O", 0.043, 0.2041, 0.7003], ["Sc", 0.1201, 0.4836, 0.7638], ["Sc", 0.5303, 0.7308, 0.8238], ["N", 0.3404, 0.1763, 0.961], ["O", 0.5299, 0.5895, 0.8542], ["Sc", 0.3536, 0.1667, 0.8764], ["O", 0.0169, 0.8348, 0.9135], ["N", 0.6617, 0.8471, 0.9613], ["Al", 0.1313, 0.2417, 0.8195], ["O", 0.0052, 0.6761, 0.6851], ["O", 0.9866, 0.498, 0.9662], ["Al", 0.3544, 0.8291, 0.7731], ["Al", 0.5187, 0.9702, 0.8769], ["Al", 0.6917, 0.6537, 0.777], ["O", 0.4807, 0.4927, 0.6367], ["O", 0.9734, 0.9831, 0.6367], ["N", 0.8794, 0.8732, 0.6924], ["Sc", 0.8087, 0.8152, 0.9427], ["N", 0.1736, 0.3627, 0.9584], ["O", 0.8391, 0.1747, 0.9641], ["Al", 0.4933, 0.6609, 0.652], ["Sc", 0.198, 0.6676, 0.6686], ["Al", 0.3336, 0.3454, 0.9421], ["N", 0.6134, 0.6946, 0.7445], ["O", 0.0237, 0.3113, 0.8931], ["O", 0.6644, 0.4464, 0.7062], ["Al", 0.1006, 0.2022, 0.8868], ["Sc", 0.9677, 0.3326, 0.9404], ["Al", 0.0407, 0.4872, 0.8883], ["N", 0.5128, 0.8843, 0.749], ["N", 0.5632, 0.5008, 0.7988], ["N", 0.3295, 0.1576, 0.6385], ["O", 0.9456, 0.0863, 0.8232], ["Sc", 0.7124, 0.6665, 0.7109], ["N", 0.2054, 0.2025, 0.7865], ["O", 0.5447, 0.6686, 0.6881], ["O", 0.1286, 0.0332, 0.7384], ["Sc", 0.8455, 0.2067, 0.7255], ["Sc", 0.9889, 0.8226, 0.6607], ["O", 0.685, 0.1498, 0.8733], ["O", 0.658, 0.1774, 0.7376], ["Al", 0.593, 0.4797, 0.8372], ["O", 0.8352, 0.154, 0.6377], ["O", 0.0404, 0.6527, 0.8054], ["O", 0.3694, 0.988, 0.8621], ["O", 0.6535, 0.8116, 0.6355], ["Sc", 0.0066, 0.6528, 0.9379], ["Sc", 0.2482, 0.8706, 0.8257], ["O", 0.7418, 0.7494, 0.901], ["Al", 0.0314, 0.0601, 0.7703], ["Sc", 0.0206, 0.3374, 0.6609], ["Sc", 0.668, 0.1736, 0.6644], ["Al", 0.335, 0.3179, 0.6516], ["O", 0.6839, 0.3386, 0.6375], ["O", 0.7659, 0.4997, 0.8484], ["O", 0.9192, 0.3895, 0.7497], ["O", 0.8225, 0.6191, 0.7575], ["O", 0.1806, 0.3224, 0.6362], ["O", 0.1315, 0.4115, 0.8093], ["Sc", 0.5389, 0.693, 0.8911], ["Sc", 0.8475, 0.4979, 0.6661], ["O", 0.3483, 0.3283, 0.6902], ["Sc", 0.7997, 0.0588, 0.8582], ["O", 0.8459, 0.6687, 0.9637], ["O", 0.171, 0.8325, 0.6379], ["O", 0.6604, 0.3226, 0.9646], ["Al", 0.2722, 0.5511, 0.9393], ["N", 0.4895, 0.1317, 0.6913], ["N", 0.3428, 0.6724, 0.638], ["O", 0.9931, 0.8949, 0.7868], ["O", 0.9392, 0.028, 0.8856], ["O", 0.992, 0.9896, 0.9638], ["O", 0.4823, 0.4764, 0.9637], ["O", 0.8745, 0.45, 0.9069], ["O", 0.5129, 0.3152, 0.857], ["Al", 0.5099, 0.1832, 0.9478], ["O", 0.1537, 0.8338, 0.9634], ["O", 0.8331, 0.6566, 0.6376], ["N", 0.6055, 0.8779, 0.8573], ["O", 0.4925, 0.8657, 0.9094], ["O", 0.2258, 0.1907, 0.9111], ["Al", 0.9447, 0.6353, 0.841], ["O", 0.5034, 0.0183, 0.9633], ["Sc", 0.7056, 0.38, 0.7481], ["Al", 0.5262, 0.0037, 0.7156], ["Al", 0.9832, 0.0258, 0.7168], ["Sc", 0.6886, 0.3349, 0.8824], ["O", 0.5159, 0.0143, 0.6359], ["Al", 0.505, 0.8595, 0.948], ["Sc", 0.795, 0.9617, 0.6639], ["O", 0.1881, 0.4871, 0.6867], ["O", 0.3766, 0.5085, 0.9148], ["Sc", 0.3545, 0.0017, 0.6604], ["O", 0.2015, 0.2304, 0.8544], ["O", 0.3678, 0.834, 0.6944], ["O", 0.6912, 0.0298, 0.6927], ["Al", 0.2925, 0.1066, 0.7643], ["Al", 0.16, 0.5797, 0.8235], ["N", 0.7163, 0.8204, 0.7979], ["Sc", 0.1557, 0.0045, 0.9412], ["Al", 0.6874, 0.8874, 0.7604], ["N", 0.8755, 0.0414, 0.7483], ["N", 0.0828, 0.5974, 0.8569], ["Sc", 0.39, 0.3975, 0.7705], ["N", 0.4524, 0.2699, 0.7477]]}, "definitions": "The barrier for holes is the channel's valence edge less the insulator's, and that for electrons is the insulator's conduction edge less the channel's. By our own rule, the glass's valence edge passes over one filled level for every 20 anions, which in oxides usually puts it 0.2 to 0.7 eV under the highest, and with nitrogen can put it further. Its conduction edge passes over up to as many empty levels that are spread over fewer than ten atoms.", "run_times": ["r²SCAN and HSE06 on the channel's crystal (8 atoms): 8 s on 16 vCPUs (Intel Xeon).", "melt, quench and vibrations of the glass with PET-MAD, 6 runs (120 atoms): 1,239 to 2,184 s each on 4 vCPUs (AMD EPYC, Intel Xeon).", "r²SCAN relaxation of the glass in the DFT code, 6 runs (120 atoms): 134 to 387 s each on 16 vCPUs (AMD EPYC).", "levels of the glass in the DFT code, once with HSE06 and twice with dielectric-dependent PBE0, 6 runs (120 atoms): 192 to 407 s each on 16 vCPUs (AMD EPYC).", "melt and quench of the insulator on the channel with PET-MAD, 10 runs (289 atoms): 749 to 1,303 s each on 16 vCPUs (AMD EPYC, Intel Xeon).", "r²SCAN relaxation of the stack in the DFT code, 10 runs (385 atoms): 165 to 836 s each on 16 vCPUs (AMD EPYC, Intel Xeon)."]}